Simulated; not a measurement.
{"formula": "Bi2SbSe3", "space_group": "P-3m1", "property": "Mössbauer parameters", "of": {"nucleus": "121Sb"}, "method": {"name": "r²SCAN+rVV10", "program": "dft", "known_error": "In our tests its isomer shifts missed 16 measured ones by 0.5 mm/s on average, and its quadrupole couplings missed 83 measured ones of various elements, three of them Sb's, by 10% in the median."}, "notes": ["The parameters are for atoms at rest. Velocities are for the γ ray of 37.13 keV. The coupling is eQVzz, for the ground level's tabulated quadrupole moment Q of −543 mb (Stone, IAEA, INDC(NDS)-0833, 2021).", "The isomer shift is against InSb, from the density at the nucleus by a straight line that is fitted to the measured shifts of 16 sites. In our tests that line put InSb itself at +0.47 mm/s, and not at zero. How well it ranks similar crystals hasn't been tested.", "Spin–orbit coupling is left out, which can move the gradients at and beside Bi and Sb. In our tests it moved some heavy elements' by next to nothing, and Bi's in Bi₂Se₃ by over half."], "structure": {"cell": {"a": 4.172, "c": 23.536}, "sites": [["Bi", "2c", 0, 0, 0.1242], ["Bi", "2d", "1/3", "2/3", 0.2867], ["Sb", "2d", "1/3", "2/3", 0.5334], ["Se", "2c", 0, 0, 0.3527], ["Se", "2d", "1/3", "2/3", 0.059], ["Se", "2d", "1/3", "2/3", 0.794]], "relaxed_in": "r²SCAN+rVV10", "starting_structure": "a calculated one, made by putting other elements into a structure from the Materials Project or the Crystallography Open Database and relaxing it with the learned potential PET-OMat"}, "values": {"sites": {"Sb": {"isomer_shift_mm_per_s": -2.85, "quadrupole_coupling_mm_per_s": 2.81, "Vzz_1e21_V_per_m2": -6.4, "asymmetry": 0, "Vzz_axis": "along c"}}}, "ground_state": {"method": "r²SCAN+rVV10", "program": "dft", "energy_above_hull_meV_per_atom": 5, "magnetic_order": "none"}, "notes_on_the_results": {"notes": ["By Löwdin's projections, Sb's valence shell holds 1.81 s and 3.12 p electrons, of which the p orbital along the axis of Vzz holds 1.12 electrons, and the two across it 1.00 each on average. These counts move charge from anions to cations, so they compare only between sites with like neighbours, and to about 0.03 electron. In our tests an imbalance of under 0.2 electron followed the gradient poorly. In a few test crystals an s electron was worth about −19 mm/s of shift, and a p electron +1.", "The remaining notes are on the crystal's structure and ground state.", "Spin–orbit coupling takes the ground state's density of states at the Fermi level from 0.04 to 0.10 per eV per atom."]}, "run_times": {"this_property": ["r²SCAN+rVV10 single point with electric field gradients, 2 runs (12 atoms): 14 s (288 k-points) and 18 s (576 k-points) on 16 vCPUs (AMD EPYC).", "r²SCAN+rVV10 single point (12 atoms, 288 k-points): 17 s on 16 vCPUs (AMD EPYC).", "Together these used 13 vCPU-minutes."]}}